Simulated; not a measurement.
{"formula": "Pd5Ag2Sb", "space_group": "I4/mmm", "property": "plasma frequency and Fermi velocity", "method": {"name": "r²SCAN", "program": "The DFT code and BoltzTraP2 26.3.1", "known_error": "In our tests on 28 metals, its plasma frequencies missed the measured ones by 13% in the median and were mostly too high, most of all in the magnets Fe and FeSn, at 1.7 and 2.6 times the measured."}, "notes": ["BoltzTraP2 interpolated the bands from 387 irreducible k-points. The sums over the Fermi surface are at 300 K, without spin–orbit coupling. The plasma frequency is Drude's, unscreened. All electrons are taken to have one mean free path λ, which isn't calculated. Correlations that make electrons heavier are left out."], "structure": {"cell": {"a": 4.12, "c": 15.175}, "sites": [["Pd", "2a", 0, 0, 0], ["Pd", "8g", 0, 0.5, 0.1223], ["Ag", "4e", 0, 0, 0.2493], ["Sb", "2b", 0, 0, 0.5]], "relaxed_in": "r²SCAN", "starting_structure": "a calculated one from the Alexandria database"}, "values": {"plasma_frequency_eV": 4.49, "rms_fermi_velocity_1e5_m_per_s": 5.4, "resistivity_times_mean_free_path_1e-16_ohm_m2": 14.2, "lowest_plasma_frequency_eV": 4.2, "highest_plasma_frequency_eV": 5.01, "resistivity_times_mean_free_path_along_best_axis_1e-16_ohm_m2": 12.1, "resistivity_times_mean_free_path_along_worst_axis_1e-16_ohm_m2": 15.5}, "ground_state": {"method": "r²SCAN", "program": "dft", "energy_above_hull_meV_per_atom": 5, "magnetic_order": "none"}, "notes_on_the_results": {"notes": ["The plasma frequency is 4.20 eV in the ab plane and 5.01 along c, with a root mean square of 4.49. On their own k-mesh, these sums have 0.43 states per eV and atom at the Fermi level.", "The resistivity times λ is 15.5 × 10⁻¹⁶ Ω m² in the ab plane and 12.1 along c, with a harmonic mean of 14.2."]}, "run_times": {"this_property": ["r²SCAN single point with band energies, 2 runs (8 atoms, 400 k-points): 16 s (bands at 65 k-points) and 30 s (bands at 161 k-points) on 4 vCPUs (AMD EPYC).", "r²SCAN single point with band energies, 3 runs (8 atoms, 400 k-points): from 13 s to 16 s (both of those: bands at 320 k-points) on 16 vCPUs (AMD EPYC), summing to 43 s.", "BoltzTraP2, band interpolation and Boltzmann transport, 3 runs (8 atoms, 5 bands): from 9 s (65 irreducible k-points) to 9 s (387 irreducible k-points) on 4 vCPUs (AMD EPYC), summing to 27 s.", "Together these used 16 vCPU-minutes."]}}